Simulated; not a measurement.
{"material": "amorphous SiO₂/largely crystalline HfO₂ with an oxide layer of 75% Ba and 25% La", "family": "dipole layers between amorphous silica and largely crystalline hafnia", "design": {"dopant": "Ba", "codopant": "La", "share": 25}, "added_cations_1e14_per_cm2": {"Ba": 5.44, "La": 1.81}, "method": "Learned potentials made this structure. NEP89 quenched the two films, and PET-MAD relaxed them, and then, with every mass set to 25 u, melted the middle of the stack at 5000 K, held it at 3200 K for 4.5 ps, cooled it to 1400 K in 9 ps and then to 100 K, and relaxed it. r²SCAN at 500 eV (PAW, Γ point, dipole correction) then relaxed it for up to 12 steps, towards 0.12 eV/Å. Atoms tagged 0 stayed where the potentials put them, and those tagged 2 moved as one body. The undoped stacks' and crystalline oxides' values were calculated beforehand in the DFT code, with the same PAW files. A threshold shift is the vacuum step of a blank, which is the same stack with a layer of HfO₂, less this stack's.", "check_against_measurements": "This method missed its check: for six elements, differences between mean shifts were 0.32 V off, where 0.25 was allowed and predicting no change gives 0.44. That supports a large change's direction, and not its size. The other quantities are unchecked. No measured shift was compared for Ba.", "limits": "There is no silicon channel, gate metal or fixed charge, and the layer was put at the interface by hand. The potentials have no explicit long-range electrostatics. PET-MAD's energies favour large dipoles more than r²SCAN's do, so it probably exaggerates differences between layers. The slab's free faces can set its gap. The melt's height is fixed by an assumed volume for each oxide, which the added thickness mostly repeats.", "note": "This is one small glass. Its step scatters from glass to glass by 0.6 to 1.2 V, depending on the layer, so only the mean of many is a prediction. A state's shares are as the DFT code divides it among the atoms, and another division would give other shares.", "zero_of_the_shifts": "The blank only adds HfO₂ to HfO₂, which should shift nothing, yet its vacuum step lies 0.26 ± 0.05 V from that of the stack with no layer, for an unknown cause. So the zero of these shifts is unsure by about that much, and those from the blank were mostly more negative than the measured ones.", "threshold_shift_of_all_cells_V": {"mean": -1.266, "standard_error": 0.076, "cells": 128, "mean_from_the_stack_with_no_layer": -1.001}, "r2SCAN": {"vacuum_step_hafnia_less_silica_eV": -1.084, "slab_gap_eV": 4.078, "highest_filled_state_shares": {"O": 0.94, "Si": 0.03, "Hf": 0.0, "Ba": 0.02, "La": 0.0}, "lowest_empty_state_shares": {"O": 0.41, "Si": 0.0, "Hf": 0.57, "Ba": 0.0, "La": 0.02}, "threshold_shift_V": -0.534, "largest_force_left_eV_per_angstrom": 0.114, "dopants": {"Ba": {"effective_coordination_number": 5.72, "oxygen_bond_angstrom": 2.74, "share_of_its_oxygens_on_Si": 0.56, "share_of_its_oxygens_on_Hf": 0.56}, "La": {"effective_coordination_number": 5.82, "oxygen_bond_angstrom": 2.452, "share_of_its_oxygens_on_Si": 0.09, "share_of_its_oxygens_on_Hf": 1.0}}, "Si_O_Si_bridges": 42, "oxygens_on_one_Si": 12, "O_O_bonds": 0}, "structure_from_the_learned_potentials": {"cell_angstrom": [10.5, 10.5, 30.0], "elements": "O O O O Si O Si O O O O O Si O O Si Si Si O Si Si O O O Si O Si O O Si O O O Si O O O O O Si Si O O Si O O O O O Si Si O O O O O O Si Si O Si O O O Si Si O O Si O O Si O O Hf Hf O O O O O O O O O Hf Hf O Hf O Hf Hf Hf Hf O O Hf O Hf O O O O O O O O Hf Hf O Hf Hf Hf O O O Hf O O O O O O Hf O Hf O O O O O O Hf Hf O O O Hf O O O O Hf Hf O O Ba La La O Ba Ba O Ba O Ba Ba O O O O", "tags": "10110000110111101011100100001110110111110001000101110100000011100101001011211212112221121211122221221211121222221122222121121111121221211112221211111111111111111", "positions_angstrom": [[5.398, 9.19, 12.31], [8.443, 6.073, 7.963], [5.785, 3.083, 10.736], [9.373, 9.31, 16.982], [9.724, 2.888, 8.444], [2.887, 0.908, 8.148], [4.263, 3.494, 7.116], [10.034, 6.24, 5.953], [0.76, 9.074, 10.304], [1.456, 0.938, 10.434], [4.219, 4.968, 6.449], [10.084, 6.643, 10.269], [2.952, 1.043, 9.808], [4.152, 5.128, 10.52], [0.919, 3.662, 14.237], [7.697, 0.242, 5.974], [0.008, 4.14, 13.028], [8.454, 5.959, 6.329], [9.7, 0.27, 11.625], [0.797, 6.543, 11.392], [4.349, 3.56, 10.217], [3.634, 6.554, 8.311], [2.22, 6.694, 6.147], [0.826, 4.972, 11.904], [1.938, 1.7, 7.062], [7.77, 4.581, 5.739], [6.352, 8.117, 6.233], [4.83, 7.526, 6.089], [7.812, 5.535, 10.448], [5.113, 9.303, 10.77], [7.586, 1.665, 11.919], [3.028, 2.708, 6.36], [8.901, 8.875, 9.206], [9.027, 5.62, 9.45], [8.655, 2.882, 7.256], [9.173, 1.995, 9.71], [6.967, 4.021, 12.866], [5.234, 2.151, 13.245], [9.914, 2.8, 12.243], [9.079, 1.77, 11.304], [7.491, 9.409, 8.617], [9.236, 10.458, 5.53], [0.541, 7.594, 8.047], [0.769, 10.304, 11.374], [6.641, 9.567, 5.501], [3.904, 3.24, 8.708], [10.012, 4.357, 9.079], [6.551, 9.651, 9.947], [6.643, 8.289, 7.816], [3.655, 6.586, 9.925], [6.33, 2.678, 12.22], [1.485, 10.26, 12.798], [7.672, 0.173, 7.608], [6.953, 6.451, 13.955], [0.144, 10.117, 7.815], [0.609, 8.67, 5.646], [5.844, 3.1, 6.945], [0.024, 8.908, 8.896], [0.727, 7.261, 6.447], [7.322, 1.73, 5.421], [7.667, 4.971, 13.925], [2.229, 6.795, 10.628], [4.671, 7.787, 10.273], [1.306, 0.767, 5.89], [0.179, 10.134, 6.185], [4.88, 8.591, 17.789], [0.671, 2.4, 7.863], [9.256, 5.065, 13.596], [3.73, 6.478, 6.714], [7.495, 7.1, 5.687], [3.971, 10.385, 10.282], [7.357, 3.101, 6.328], [7.24, 4.536, 19.786], [4.916, 5.334, 20.971], [7.394, 7.09, 24.15], [0.685, 0.034, 20.369], [6.086, 1.361, 18.69], [8.541, 1.84, 24.578], [7.438, 4.523, 15.46], [8.868, 3.591, 22.765], [1.446, 10.273, 16.175], [10.16, 8.871, 21.01], [3.291, 5.336, 24.576], [0.894, 3.587, 22.573], [0.855, 8.839, 24.531], [6.555, 0.264, 20.396], [8.671, 0.991, 17.758], [8.543, 8.838, 24.579], [5.706, 3.5, 20.399], [6.142, 3.592, 22.566], [6.182, 6.412, 15.875], [0.848, 8.828, 17.461], [0.513, 7.067, 20.288], [7.394, 3.59, 24.152], [3.297, 8.843, 24.575], [6.101, 8.841, 24.52], [4.733, 8.842, 23.045], [0.133, 0.445, 18.478], [9.985, 8.84, 23.056], [3.296, 1.84, 24.574], [3.926, 9.853, 18.057], [3.613, 3.59, 22.758], [4.584, 7.205, 18.677], [1.357, 3.614, 18.022], [7.606, 6.785, 17.13], [3.617, 7.09, 22.765], [10.147, 1.933, 16.349], [4.733, 1.842, 23.045], [7.397, 0.088, 24.152], [0.852, 1.841, 24.533], [9.984, 1.841, 23.057], [2.146, 3.588, 24.155], [4.057, 1.306, 18.706], [8.911, 2.85, 18.492], [8.866, 7.093, 22.76], [6.096, 5.341, 24.522], [2.146, 7.09, 24.156], [6.143, 7.088, 22.564], [0.896, 7.093, 22.572], [2.044, 5.916, 19.806], [3.616, 0.093, 22.758], [10.096, 7.226, 18.52], [1.737, 7.294, 16.556], [2.151, 0.089, 24.157], [1.523, 8.839, 19.391], [5.809, 7.143, 20.398], [7.414, 2.074, 20.883], [10.272, 1.91, 20.912], [4.815, 1.619, 20.902], [0.849, 5.344, 24.524], [4.118, 3.458, 19.118], [8.539, 5.343, 24.575], [4.73, 5.339, 23.047], [1.318, 1.659, 17.327], [6.1, 1.843, 24.519], [7.678, 7.342, 20.074], [10.073, 5.156, 20.846], [8.798, 3.444, 20.348], [5.269, 8.993, 20.914], [8.869, 0.09, 22.766], [0.895, 0.089, 22.576], [6.144, 0.089, 22.566], [8.232, 8.226, 18.378], [9.98, 5.343, 23.051], [8.246, 10.245, 19.402], [3.335, 1.859, 16.928], [5.768, 2.54, 15.872], [3.049, 5.565, 17.67], [1.885, 3.646, 20.367], [4.949, 8.024, 16.234], [7.77, 7.655, 11.716], [9.755, 4.694, 16.724], [0.597, 7.513, 12.638], [2.705, 2.015, 13.375], [7.647, 0.936, 16.132], [2.593, 8.338, 14.177], [9.592, 0.223, 14.609], [3.324, 2.393, 10.777], [6.336, 9.019, 18.34], [4.803, 5.1, 16.252], [2.232, 1.278, 19.602]]}, "structure_after_r2SCAN": {"cell_angstrom": [10.5, 10.5, 30.0], "elements": "O O O O Si O Si O O O O O Si O O Si Si Si O Si Si O O O Si O Si O O Si O O O Si O O O O O Si Si O O Si O O O O O Si Si O O O O O O Si Si O Si O O O Si Si O O Si O O Si O O Hf Hf O O O O O O O O O Hf Hf O Hf O Hf Hf Hf Hf O O Hf O Hf O O O O O O O O Hf Hf O Hf Hf Hf O O O Hf O O O O O O Hf O Hf O O O O O O Hf Hf O O O Hf O O O O Hf Hf O O Ba La La O Ba Ba O Ba O Ba Ba O O O O", "tags": "10110000110111101011100100001110110111110001000101110100000011100101001011211212112221121211122221221211121222221122222121121111121221211112221211111111111111111", "positions_angstrom": [[5.288, 9.175, 12.314], [8.443, 6.073, 7.963], [5.922, 3.029, 10.542], [9.809, 8.53, 16.672], [9.724, 2.888, 8.444], [2.887, 0.908, 8.148], [4.263, 3.494, 7.116], [10.034, 6.24, 5.953], [0.859, 9.045, 10.24], [1.539, 0.945, 10.408], [4.219, 4.968, 6.449], [10.152, 6.62, 10.252], [3.03, 1.027, 9.79], [4.209, 5.085, 10.515], [1.257, 3.508, 14.024], [7.697, 0.242, 5.974], [0.316, 4.004, 12.844], [8.454, 5.959, 6.329], [9.896, 0.18, 11.641], [0.872, 6.532, 11.365], [4.432, 3.516, 10.198], [3.634, 6.554, 8.311], [2.22, 6.694, 6.147], [1.058, 4.943, 11.759], [1.938, 1.7, 7.062], [7.77, 4.581, 5.739], [6.352, 8.117, 6.233], [4.83, 7.526, 6.089], [7.826, 5.625, 10.416], [5.129, 9.254, 10.743], [7.726, 1.482, 11.746], [3.028, 2.708, 6.36], [8.905, 8.871, 9.215], [9.058, 5.641, 9.438], [8.655, 2.882, 7.256], [9.265, 1.897, 9.653], [7.355, 3.881, 12.481], [5.483, 2.114, 13.072], [10.109, 2.74, 12.069], [9.252, 1.651, 11.248], [7.491, 9.409, 8.617], [9.236, 10.458, 5.53], [0.541, 7.594, 8.047], [0.96, 10.247, 11.324], [6.641, 9.567, 5.501], [3.904, 3.24, 8.708], [10.012, 4.357, 9.079], [6.575, 9.63, 9.969], [6.643, 8.289, 7.816], [3.722, 6.551, 9.924], [6.543, 2.583, 11.99], [1.778, 10.079, 12.67], [7.672, 0.173, 7.608], [7.245, 6.133, 13.836], [0.144, 10.117, 7.815], [0.609, 8.67, 5.646], [5.844, 3.1, 6.945], [0.024, 8.908, 8.896], [0.727, 7.261, 6.447], [7.322, 1.73, 5.421], [8.007, 4.689, 13.669], [2.341, 6.876, 10.686], [4.804, 7.703, 10.272], [1.306, 0.767, 5.89], [0.179, 10.134, 6.185], [5.315, 7.906, 17.502], [0.671, 2.4, 7.863], [9.594, 4.909, 13.476], [3.73, 6.478, 6.714], [7.495, 7.1, 5.687], [3.997, 10.294, 10.184], [7.357, 3.101, 6.328], [7.681, 3.755, 19.394], [5.349, 4.539, 20.586], [7.824, 6.287, 23.762], [1.133, -0.747, 20.004], [6.497, 0.622, 18.282], [8.972, 1.038, 24.19], [7.773, 4.009, 15.114], [9.298, 2.789, 22.377], [1.933, 9.466, 15.851], [10.575, 8.084, 20.614], [3.721, 4.534, 24.188], [1.324, 2.785, 22.185], [1.285, 8.037, 24.143], [6.934, -0.556, 19.968], [9.125, 0.196, 17.346], [8.973, 8.036, 24.191], [6.158, 2.711, 20.013], [6.572, 2.79, 22.178], [6.512, 5.777, 15.722], [1.3, 8.042, 17.146], [0.953, 6.267, 19.951], [7.824, 2.787, 23.764], [3.727, 8.041, 24.187], [6.531, 8.039, 24.132], [5.163, 8.04, 22.657], [0.577, -0.339, 18.111], [10.415, 8.038, 22.668], [3.726, 1.038, 24.186], [4.325, 9.124, 17.804], [4.043, 2.787, 22.37], [5.076, 6.435, 18.247], [1.76, 2.847, 17.651], [7.978, 6.082, 16.94], [4.048, 6.288, 22.377], [10.644, 1.115, 15.899], [5.163, 1.039, 22.657], [7.827, -0.714, 23.764], [1.282, 1.039, 24.145], [10.415, 1.038, 22.669], [2.577, 2.786, 23.767], [4.476, 0.609, 18.311], [9.351, 2.063, 18.072], [9.296, 6.291, 22.372], [6.526, 4.538, 24.134], [2.577, 6.287, 23.768], [6.574, 6.286, 22.176], [1.326, 6.29, 22.184], [2.49, 5.145, 19.464], [4.046, -0.71, 22.37], [10.538, 6.443, 18.176], [2.194, 6.558, 16.222], [2.581, -0.713, 23.769], [1.983, 8.053, 19.061], [6.244, 6.336, 20.033], [7.832, 1.288, 20.46], [10.703, 1.119, 20.522], [5.244, 0.823, 20.497], [1.279, 4.542, 24.136], [4.542, 2.701, 18.742], [8.969, 4.54, 24.187], [5.16, 4.537, 22.659], [1.737, 0.882, 16.97], [6.531, 1.04, 24.131], [8.121, 6.585, 19.795], [10.512, 4.36, 20.456], [9.231, 2.627, 19.939], [5.661, 8.171, 20.548], [9.299, -0.713, 22.378], [1.325, -0.714, 22.188], [6.574, -0.713, 22.178], [8.698, 7.492, 18.139], [10.411, 4.541, 22.663], [8.699, 9.513, 19.048], [3.752, 1.124, 16.491], [6.299, 1.879, 15.574], [3.392, 4.789, 17.295], [2.319, 2.867, 20.01], [5.388, 7.48, 15.912], [7.802, 7.641, 11.717], [10.157, 4.036, 16.38], [0.556, 7.468, 12.62], [3.015, 1.75, 13.486], [8.098, 0.146, 15.732], [3.162, 8.051, 13.928], [10.057, -0.875, 14.298], [3.484, 2.309, 10.8], [6.761, 8.34, 18.116], [5.162, 4.399, 15.938], [2.66, 0.523, 19.23]]}, "run_times": ["melt and quench of 2 cells with the learned potential PET-MAD, 64 runs (161 atoms): 2,527 to 5,559 s each on 4 vCPUs (AMD EPYC, Intel Xeon).", "r²SCAN relaxation, 128 runs (161 atoms): 138 to 1,475 s each on 16 vCPUs (AMD EPYC, Intel Xeon).", "HSE06 single point, 4 runs (161 atoms): 414 to 770 s each on 16 vCPUs (AMD EPYC, Intel Xeon)."]}